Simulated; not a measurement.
{"material": "amorphous SiO₂/largely crystalline HfO₂ with an oxide layer of Tc", "family": "dipole layers between amorphous silica and largely crystalline hafnia", "design": {"dopant": "Tc", "codopant": null, "share": 50}, "added_cations_1e14_per_cm2": {"Tc": 7.26}, "method": "Learned potentials made this structure. NEP89 quenched the two films, and PET-MAD relaxed them, and then, with every mass set to 25 u, melted the middle of the stack at 5000 K, held it at 3200 K for 4.5 ps, cooled it to 1400 K in 9 ps and then to 100 K, and relaxed it. r²SCAN at 500 eV (PAW, Γ point, dipole correction) then relaxed it for up to 12 steps, towards 0.12 eV/Å. Atoms tagged 0 stayed where the potentials put them, and those tagged 2 moved as one body. The undoped stacks' and crystalline oxides' values were calculated beforehand in the DFT code, with the same PAW files. A threshold shift is the vacuum step of a blank, which is the same stack with a layer of HfO₂, less this stack's. In trials with Tc alone, no chain of bonds joined the silica to the hafnia in 8 of 11 cells. The shift of such a cell is that of two separate faces with the oxide between them, and not of a bonded gate stack.", "check_against_measurements": "This method missed its check: for six elements, differences between mean shifts were 0.32 V off, where 0.25 was allowed and predicting no change gives 0.44. That supports a large change's direction, and not its size. The other quantities are unchecked. No measured shift was compared for Tc.", "limits": "There is no silicon channel, gate metal or fixed charge, and the layer was put at the interface by hand. The potentials have no explicit long-range electrostatics. PET-MAD's energies favour large dipoles more than r²SCAN's do, so it probably exaggerates differences between layers. The slab's free faces can set its gap. The melt's height is fixed by an assumed volume for each oxide, which the added thickness mostly repeats.", "note": "This is one small glass. Its step scatters from glass to glass by 0.6 to 1.2 V, depending on the layer, so only the mean of many is a prediction. A state's shares are as the DFT code divides it among the atoms, and another division would give other shares.", "zero_of_the_shifts": "The blank only adds HfO₂ to HfO₂, which should shift nothing, yet its vacuum step lies 0.26 ± 0.05 V from that of the stack with no layer, for an unknown cause. So the zero of these shifts is unsure by about that much, and those from the blank were mostly more negative than the measured ones.", "r2SCAN": {"vacuum_step_hafnia_less_silica_eV": -2.131, "slab_gap_eV": 1.273, "highest_filled_state_shares": {"O": 0.96, "Si": 0.04, "Hf": 0.0, "Tc": 0.0}, "lowest_empty_state_shares": {"O": 0.51, "Si": 0.0, "Hf": 0.0, "Tc": 0.49}, "threshold_shift_V": 1.335, "largest_force_left_eV_per_angstrom": 0.102, "dopants": {"Tc": {"effective_coordination_number": 3.88, "oxygen_bond_angstrom": 1.717, "share_of_its_oxygens_on_Si": 0.0, "share_of_its_oxygens_on_Hf": 0.27}}, "Si_O_Si_bridges": 48, "oxygens_on_one_Si": 0, "O_O_bonds": 0}, "structure_from_the_learned_potentials": {"cell_angstrom": [10.5, 10.5, 32.0], "elements": "O Si O O Si O O O Si O O O Si Si O O Si O O Si Si Si O O O O O O O Si Si O O Si O Si Si O Si O O O O O O O Si O O Si O Si O Si O Si O O O Si O O O Si O O Si Si O O O O O O Hf O O Hf O Hf O Hf O O Hf O O O O O O Hf O O Hf Hf O O Hf O Hf O O O O O O Hf Hf Hf O Hf O Hf Hf O Hf O O O O Hf O O O Hf Hf O O Hf O O O Hf O O Hf O O O Hf O O O O O O O Tc O O O O O O Tc O O O Tc O Tc O O O O O O Tc O O O Tc Tc O O O O O Tc", "tags": "111010011110011110000000011011011100110100001000111110100110100100001011222122221211212122112121111122112111112221121122112212211222121112221221111111111111111111111111111111111111", "positions_angstrom": [[0.412, 8.422, 12.19], [9.707, 9.452, 11.81], [5.98, 6.192, 8.887], [5.727, 4.44, 7.12], [4.114, 8.184, 11.48], [9.86, 3.636, 5.72], [4.069, 10.345, 7.458], [7.522, 7.876, 10.228], [0.693, 1.548, 11.645], [6.855, 3.9, 9.502], [5.618, 8.006, 12.137], [3.89, 1.062, 5.116], [5.192, 7.603, 5.904], [6.151, 1.185, 10.678], [0.954, 4.655, 9.75], [3.24, 5.718, 8.892], [1.636, 5.961, 9.033], [2.062, 2.992, 5.469], [9.553, 6.292, 5.878], [6.739, 4.906, 8.277], [4.602, 10.347, 5.913], [10.162, 10.208, 6.346], [0.714, 2.523, 7.656], [4.682, 3.587, 5.032], [3.867, 2.398, 7.375], [8.279, 8.963, 12.467], [2.214, 1.27, 12.072], [0.279, 1.008, 5.548], [8.948, 2.36, 8.969], [8.5, 8.647, 9.18], [3.622, 2.554, 5.755], [1.34, 7.223, 10.019], [4.85, 1.556, 11.579], [6.96, 8.711, 11.518], [6.201, 0.14, 6.081], [4.479, 6.776, 8.748], [1.312, 7.192, 11.65], [0.594, 1.384, 10.047], [4.22, 1.172, 8.4], [3.205, 0.978, 9.642], [7.399, 4.626, 5.144], [4.439, 8.884, 5.206], [8.222, 4.952, 7.591], [5.248, 6.187, 5.109], [5.691, 1.343, 9.102], [1.017, 6.368, 7.585], [5.783, 4.693, 5.527], [9.318, 7.638, 8.214], [0.579, 5.78, 12.056], [0.153, 4.474, 11.179], [3.646, 9.71, 11.619], [3.476, 0.76, 11.241], [10.169, 0.449, 12.279], [8.778, 4.847, 6.044], [6.512, 10.149, 10.946], [7.301, 9.563, 6.584], [8.658, 9.953, 5.805], [0.451, 3.107, 11.996], [2.888, 7.294, 12.11], [10.303, 7.266, 6.969], [7.448, 2.068, 11.091], [10.142, 0.188, 7.9], [4.367, 7.405, 7.274], [8.143, 3.17, 10.123], [7.586, 9.566, 8.186], [0.325, 8.695, 6.316], [10.347, 1.604, 8.667], [0.586, 2.57, 6.041], [9.064, 4.302, 10.833], [6.732, 8.081, 6.181], [9.487, 9.473, 10.185], [4.286, 7.881, 9.897], [8.705, 9.347, 24.954], [5.205, 6.624, 25.153], [1.706, 8.099, 26.539], [10.463, 0.933, 19.416], [3.447, 1.703, 26.962], [10.452, 0.262, 25.432], [5.198, 4.095, 24.956], [10.452, 5.511, 25.44], [10.203, 2.707, 22.633], [5.207, 8.098, 26.543], [3.471, 10.488, 23.302], [5.159, 10.476, 21.323], [6.953, 0.26, 25.44], [3.444, 5.205, 23.29], [6.951, 1.7, 26.968], [0.676, 9.537, 17.317], [10.455, 9.394, 26.906], [1.703, 6.624, 25.151], [1.738, 2.378, 21.325], [8.678, 9.124, 22.764], [1.702, 1.375, 25.147], [8.862, 7.735, 21.232], [8.699, 2.847, 26.544], [1.715, 9.046, 22.867], [1.792, 10.38, 21.368], [3.673, 3.709, 13.599], [10.47, 6.536, 21.686], [1.711, 5.128, 21.392], [1.7, 2.846, 26.54], [6.958, 9.394, 26.916], [10.472, 5.219, 23.33], [4.504, 1.405, 17.02], [3.455, 6.954, 26.962], [3.167, 3.576, 16.448], [1.703, 1.578, 17.303], [5.217, 3.933, 22.788], [6.793, 1.176, 21.498], [3.366, 6.452, 21.636], [10.452, 1.699, 26.964], [3.453, 5.511, 25.438], [8.704, 6.625, 25.152], [3.455, 1.296, 21.643], [1.669, 3.767, 22.828], [8.702, 1.377, 25.15], [0.136, 1.055, 21.463], [3.333, 1.498, 19.412], [3.457, 9.396, 26.914], [10.456, 6.952, 26.967], [10.497, 10.472, 23.249], [7.108, 6.44, 21.207], [5.21, 9.345, 24.958], [5.203, 1.373, 25.154], [6.822, 7.941, 22.621], [8.706, 8.098, 26.54], [6.952, 5.51, 25.441], [8.72, 9.431, 18.405], [10.419, 7.975, 23.161], [3.452, 0.261, 25.437], [6.943, 4.142, 26.917], [1.709, 9.346, 24.953], [7.458, 1.975, 19.702], [5.199, 2.848, 26.542], [7.134, 2.708, 22.751], [3.522, 9.325, 16.082], [5.164, 9.108, 22.821], [8.694, 4.097, 24.959], [6.957, 6.95, 26.968], [1.7, 4.095, 24.957], [8.677, 3.995, 22.931], [10.445, 4.142, 26.913], [3.448, 4.146, 26.914], [6.956, 5.226, 23.291], [4.64, 7.438, 17.848], [3.222, 6.045, 14.917], [0.2, 6.102, 19.517], [4.7, 7.946, 20.818], [2.8, 4.419, 14.853], [5.217, 5.446, 21.414], [8.759, 5.216, 21.356], [9.041, 6.812, 17.593], [2.84, 1.072, 14.704], [6.891, 10.443, 23.281], [1.154, 4.269, 14.547], [3.484, 2.584, 18.059], [9.522, 1.143, 16.736], [1.669, 7.646, 21.371], [7.117, 3.267, 17.173], [4.077, 0.322, 15.557], [7.027, 4.78, 19.49], [0.295, 0.622, 17.694], [3.517, 7.911, 23.09], [1.917, 3.707, 18.856], [3.454, 2.726, 23.116], [9.426, 3.666, 18.602], [1.54, 5.836, 17.184], [4.602, 3.663, 18.647], [4.583, 8.593, 19.057], [3.038, 6.221, 19.43], [5.718, 9.788, 18.658], [3.065, 9.303, 18.96], [7.914, 7.997, 17.988], [1.628, 5.442, 18.8], [8.668, 0.196, 21.429], [5.135, 2.501, 21.302], [6.907, 7.391, 19.39], [5.402, 0.107, 14.546], [6.986, 8.251, 16.614], [7.758, 3.43, 18.713]]}, "structure_after_r2SCAN": {"cell_angstrom": [10.5, 10.5, 32.0], "elements": "O Si O O Si O O O Si O O O Si Si O O Si O O Si Si Si O O O O O O O Si Si O O Si O Si Si O Si O O O O O O O Si O O Si O Si O Si O Si O O O Si O O O Si O O Si Si O O O O O O Hf O O Hf O Hf O Hf O O Hf O O O O O O Hf O O Hf Hf O O Hf O Hf O O O O O O Hf Hf Hf O Hf O Hf Hf O Hf O O O O Hf O O O Hf Hf O O Hf O O O Hf O O Hf O O O Hf O O O O O O O Tc O O O O O O Tc O O O Tc O Tc O O O O O O Tc O O O Tc Tc O O O O O Tc", "tags": "111010011110011110000000011011011100110100001000111110100110100100001011222122221211212122112121111122112111112221121122112212211222121112221221111111111111111111111111111111111111", "positions_angstrom": [[0.413, 8.42, 12.184], [9.711, 9.456, 11.806], [5.979, 6.19, 8.89], [5.727, 4.44, 7.12], [4.117, 8.182, 11.475], [9.86, 3.636, 5.72], [4.069, 10.345, 7.458], [7.528, 7.869, 10.227], [0.705, 1.552, 11.649], [6.861, 3.904, 9.506], [5.621, 8.011, 12.139], [3.89, 1.062, 5.116], [5.192, 7.603, 5.904], [6.152, 1.179, 10.672], [0.956, 4.658, 9.752], [3.24, 5.72, 8.9], [1.636, 5.963, 9.031], [2.062, 2.992, 5.469], [9.553, 6.292, 5.878], [6.739, 4.906, 8.277], [4.602, 10.347, 5.913], [10.162, 10.208, 6.346], [0.714, 2.523, 7.656], [4.682, 3.587, 5.032], [3.867, 2.398, 7.375], [8.28, 8.974, 12.463], [2.22, 1.259, 12.093], [0.279, 1.008, 5.548], [8.944, 2.351, 8.972], [8.502, 8.648, 9.175], [3.622, 2.554, 5.755], [1.334, 7.222, 10.02], [4.857, 1.537, 11.594], [6.965, 8.708, 11.51], [6.201, 0.14, 6.081], [4.479, 6.776, 8.748], [1.316, 7.19, 11.646], [0.6, 1.4, 10.051], [4.22, 1.172, 8.4], [3.21, 0.976, 9.649], [7.399, 4.626, 5.144], [4.439, 8.884, 5.206], [8.222, 4.952, 7.591], [5.248, 6.187, 5.109], [5.689, 1.344, 9.102], [1.017, 6.368, 7.585], [5.783, 4.693, 5.527], [9.318, 7.638, 8.214], [0.594, 5.774, 12.066], [0.163, 4.47, 11.179], [3.644, 9.703, 11.63], [3.477, 0.753, 11.245], [10.175, 0.452, 12.279], [8.778, 4.847, 6.044], [6.512, 10.142, 10.933], [7.301, 9.563, 6.584], [8.658, 9.953, 5.805], [0.483, 3.115, 12.014], [2.893, 7.286, 12.11], [10.303, 7.266, 6.969], [7.445, 2.064, 11.089], [10.142, 0.188, 7.9], [4.367, 7.405, 7.274], [8.143, 3.165, 10.122], [7.586, 9.566, 8.186], [0.325, 8.695, 6.316], [10.347, 1.604, 8.667], [0.586, 2.57, 6.041], [9.076, 4.283, 10.842], [6.732, 8.081, 6.181], [9.486, 9.474, 10.185], [4.292, 7.886, 9.896], [9.111, 9.223, 25.332], [5.612, 6.5, 25.531], [2.113, 7.975, 26.916], [10.894, 0.983, 19.77], [3.854, 1.579, 27.34], [10.858, 0.138, 25.81], [5.605, 3.971, 25.334], [10.859, 5.387, 25.817], [10.6, 2.613, 22.997], [5.614, 7.974, 26.921], [3.879, 10.394, 23.67], [5.572, 10.404, 21.7], [7.36, 0.136, 25.818], [3.849, 5.104, 23.658], [7.358, 1.576, 27.346], [1.094, 9.402, 17.83], [10.862, 9.27, 27.284], [2.11, 6.5, 25.529], [2.149, 2.295, 21.701], [9.089, 9.022, 23.143], [2.108, 1.251, 25.524], [9.284, 7.642, 21.614], [9.106, 2.723, 26.921], [2.123, 8.958, 23.239], [2.19, 10.306, 21.745], [3.38, 3.558, 13.814], [10.884, 6.444, 22.068], [2.129, 5.042, 21.757], [2.106, 2.722, 26.918], [7.365, 9.27, 27.294], [10.871, 5.114, 23.698], [4.874, 1.399, 17.268], [3.861, 6.83, 27.34], [3.369, 3.506, 16.688], [2.147, 1.414, 17.629], [5.634, 3.845, 23.163], [7.224, 1.099, 21.915], [3.784, 6.367, 22.016], [10.858, 1.575, 27.342], [3.86, 5.387, 25.815], [9.111, 6.501, 25.53], [3.865, 1.223, 22.025], [2.076, 3.68, 23.194], [9.109, 1.253, 25.528], [0.534, 0.974, 21.841], [3.76, 1.586, 19.707], [3.864, 9.272, 27.292], [10.863, 6.828, 27.345], [10.902, 10.372, 23.623], [7.528, 6.377, 21.545], [5.617, 9.221, 25.335], [5.61, 1.249, 25.532], [7.233, 7.857, 22.988], [9.113, 7.974, 26.918], [7.359, 5.386, 25.819], [9.138, 9.575, 18.86], [10.835, 7.872, 23.541], [3.859, 0.137, 25.814], [7.349, 4.019, 27.295], [2.116, 9.222, 25.331], [8.109, 2.165, 20.336], [5.606, 2.724, 26.92], [7.521, 2.604, 23.196], [4.318, 9.224, 16.238], [5.568, 9.017, 23.197], [9.1, 3.973, 25.337], [7.363, 6.826, 27.346], [2.106, 3.971, 25.335], [9.072, 3.9, 23.302], [10.851, 4.018, 27.291], [3.855, 4.021, 27.292], [7.37, 5.131, 23.668], [5.065, 7.53, 18.294], [3.247, 5.947, 15.083], [0.618, 6.026, 19.89], [5.113, 7.899, 21.218], [2.74, 4.35, 15.145], [5.638, 5.371, 21.792], [9.152, 5.114, 21.712], [9.497, 6.976, 18.04], [3.477, 0.867, 14.788], [7.299, 10.35, 23.657], [1.064, 4.27, 15.087], [3.841, 2.549, 18.277], [9.99, 0.999, 17.054], [2.082, 7.558, 21.751], [7.407, 2.99, 17.71], [4.713, 0.278, 15.753], [7.439, 4.871, 19.749], [0.713, 0.511, 18.086], [3.927, 7.812, 23.476], [2.297, 3.673, 19.12], [3.87, 2.631, 23.488], [9.812, 3.747, 18.751], [1.976, 5.895, 17.551], [4.967, 3.673, 18.762], [5.083, 8.677, 19.507], [3.469, 6.146, 19.808], [6.254, 9.852, 19.116], [3.584, 9.437, 19.436], [8.348, 8.134, 18.42], [2.049, 5.422, 19.144], [9.079, 0.086, 21.804], [5.559, 2.423, 21.669], [7.323, 7.493, 19.807], [6.144, 0.256, 14.884], [7.44, 8.386, 17.033], [8.194, 3.456, 19.111]]}, "run_times": ["melt and quench of 2 cells with the learned potential PET-MAD, 64 runs (180 atoms): 2,883 to 8,793 s each on 4 vCPUs (AMD EPYC, Intel Xeon).", "r²SCAN relaxation, 114 runs (180 atoms): 167 to 1,161 s each on 16 vCPUs (AMD EPYC, Intel Xeon).", "HSE06 single point, 4 runs (180 atoms): 916 to 1,909 s each on 16 vCPUs (AMD EPYC, Intel Xeon).", "r²SCAN relaxation (180 atoms): 895 s on 16 vCPUs (AMD EPYC)."]}